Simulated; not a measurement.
{"formula": "AgRhSnS4", "space_group": "Imma", "property": "Mössbauer parameters", "of": {"nucleus": "119Sn"}, "method": {"name": "r²SCAN", "program": "dft", "known_error": "In our tests its isomer shifts missed 27 measured ones by 0.12 mm/s on average, and its splittings were typically a quarter off, and too large for tin(II)."}, "notes": ["The parameters are for atoms at rest. Velocities are for the γ ray of 23.87 keV. The splitting has the sign of eQVzz, for the excited level's tabulated quadrupole moment Q of −132 mb (Stone, IAEA, INDC(NDS)-0833, 2021).", "The isomer shift is against CaSnO₃ or SnO₂, from the density at the nucleus by a straight line that is fitted to the measured shifts of 27 sites. How well it ranks similar crystals hasn't been tested.", "Spin–orbit coupling is left out, which can move the gradients at and beside Sn. In our tests it moved some heavy elements' by next to nothing, and Bi's in Bi₂Se₃ by over half.", "The remaining notes are on the crystal's structure and ground state.", "r²SCAN puts Cu's and Ag's filled d levels too high, so such a compound's gap is typically 0.6 to 1.1 eV too narrow, and can close."], "values": {"sites": {"Sn": {"isomer_shift_mm_per_s": 1.47, "quadrupole_splitting_mm_per_s": 0.62, "Vzz_1e21_V_per_m2": -7.32, "asymmetry": 0.37, "Vzz_axis": "at 32° to its shortest bond (to S)"}}}, "structure": {"cell": {"a": 7.308, "b": 7.472, "c": 10.41}, "sites": [["Ag", "4e", 0, 0.25, 0.6405], ["Rh", "4c", 0.25, 0.25, 0.25], ["Sn", "4a", 0, 0, 0], ["S", "8h", 0, 0.041, 0.2434], ["S", "8i", 0.242, 0.25, 0.0204]], "relaxed_in": "r²SCAN", "starting_structure": "a guess, made by putting other elements into another crystal's structure, and relaxing or resizing it with learned potentials"}, "ground_state": {"method": "r²SCAN", "program": "dft", "energy_above_hull_meV_per_atom": 0, "magnetic_order": "none"}, "notes_on_the_results": {"notes": ["By Löwdin's projections, Sn's valence shell holds 1.25 s and 1.94 p electrons, of which the p orbital along the axis of Vzz holds 0.68 electrons, and the two across it 0.63 each on average. These counts move charge from anions to cations, so they compare only between sites with like neighbours, and to about 0.03 electron. In our tests an imbalance of under 0.2 electron followed the gradient poorly. In a few test crystals an s electron was worth about +3.6 mm/s of shift, and a p electron −0.4."]}, "run_times": {"this_property": ["r²SCAN single point with electric field gradients (14 atoms, 5×5×5 k-mesh): 15 s on 4 vCPUs (AMD EPYC).", "r²SCAN single point (14 atoms, 5×5×5 k-mesh): 16 s on 4 vCPUs (AMD EPYC).", "Together these used 2.1 vCPU-minutes."]}}